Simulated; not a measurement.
{"series": "A molecule breaks one of a surface atom's bonds (the etchant: HF; the proton's relay: a group of the surface; the surface: α-quartz SiO₂(0001) with 9.7 geminal silanols per nm²; the site: 1; the atom's end groups at first: F₂; the kind of bond: one to the solid; the earlier steps' gas: HF)", "what_changes": "the number of earlier steps on that atom", "about": "These values are gathered from the members' own records, and the series may have further members that aren't given here. A pair of members is compared in the methods that have both. The methods disagree on it if two put it in opposite orders, each by more than any stated margin, and it's otherwise too close to tell if one is within that margin. Signs are counted likewise. A percentage is null where the mean size is within the margin. Agreement between methods doesn't show that they're right.", "quantities": [{"quantity": "the adsorption energy, in eV", "methods_and_checks": ["Plane-wave PAW DFT on slabs in the DFT code, with no zero-point terms. A learned potential proposed the structures, r²SCAN+rVV10 converged them, and any other method is a single point on those. Where 17 saddles from the same search were set against experiments, mostly for small molecules on silicon and metals, r²SCAN+rVV10's energy from the gas was off by 0.38 eV on average (70% of their mean size), and too low in 16. Against seven measured activation energies of eliminations from silanes, halodisilanes and germanes in the gas, r²SCAN+rVV10 with zero-point terms was off by 0.18 eV on average (8%), and missed our mark on the changes between like reactions (0.28 eV off, or about 100% of their mean size). On those molecules ωB97M-V (7%) and CCSD(T) (5%) met our marks. The highest step of one atom's removal didn't predict the measured activation energies of eight whole etches of Si and SiO₂, and missed our mark. Three of those, all by halogens or their atoms, had a stage for which no path to a stable product was found, and the other five were off by 0.8 eV on average (about 80%). RPBE has no dispersion term, so can put a state that dispersion binds, as it does a large adsorbed molecule, far too high. The methods' agreement is therefore also counted without it. A value “on a cluster” is a hybrid's on the slab, corrected to the named method on a cluster that is cut from it, and so isn't independent of that hybrid's."], "members": [{"member": "0, (*O)₂SiF₂, bond to *O (a back bond)", "note": "Its own record lists a doubt. Its path starts with one bond already parted, for which no saddle was located.", "r²SCAN+rVV10": -0.7, "CCSD(T) on a cluster": -0.63, "HSE06-D3(BJ)": -0.62, "rev-vdW-DF2": -0.62, "RPBE": -0.36, "ωB97M-V": -0.64}, {"member": "1, (*O)SiF₃, bond to *O (a back bond)", "note": "Its own record lists a doubt.", "r²SCAN+rVV10": -0.68, "CCSD(T) on a cluster": -0.63, "HSE06-D3(BJ)": -0.59, "rev-vdW-DF2": -0.59, "RPBE": -0.37, "ωB97M-V": -0.62}], "agreement": {"margin": 0.03, "all methods but CCSD(T) on a cluster and RPBE": {"on_each_member's_sign": {"agree": 2, "disagree": 0}, "on_each_pair's_order": {"agree": 0, "disagree": 0, "too_close_to_tell": 1}}, "all methods": {"on_each_member's_sign": {"agree": 2, "disagree": 0}, "on_each_pair's_order": {"agree": 0, "disagree": 0, "too_close_to_tell": 1}}, "HSE06-D3(BJ) against r²SCAN+rVV10": {"on_each_member's_sign": {"agree": 2, "disagree": 0}, "on_each_pair's_order": {"agree": 0, "disagree": 0, "too_close_to_tell": 1}, "mean_difference": 0.085, "mean_absolute_difference_as_percent_of_the_mean_size": 12.3, "mean_absolute_difference_in_changes_between_members_as_percent_of_their_mean_size": null}, "rev-vdW-DF2 against r²SCAN+rVV10": {"on_each_member's_sign": {"agree": 2, "disagree": 0}, "on_each_pair's_order": {"agree": 0, "disagree": 0, "too_close_to_tell": 1}, "mean_difference": 0.085, "mean_absolute_difference_as_percent_of_the_mean_size": 12.3, "mean_absolute_difference_in_changes_between_members_as_percent_of_their_mean_size": null}, "ωB97M-V against r²SCAN+rVV10": {"on_each_member's_sign": {"agree": 2, "disagree": 0}, "on_each_pair's_order": {"agree": 0, "disagree": 0, "too_close_to_tell": 1}, "mean_difference": 0.06, "mean_absolute_difference_as_percent_of_the_mean_size": 8.7, "mean_absolute_difference_in_changes_between_members_as_percent_of_their_mean_size": null}, "CCSD(T) on a cluster against r²SCAN+rVV10": {"on_each_member's_sign": {"agree": 2, "disagree": 0}, "on_each_pair's_order": {"agree": 0, "disagree": 0, "too_close_to_tell": 1}, "mean_difference": 0.06, "mean_absolute_difference_as_percent_of_the_mean_size": 8.7, "mean_absolute_difference_in_changes_between_members_as_percent_of_their_mean_size": null}, "RPBE against r²SCAN+rVV10": {"on_each_member's_sign": {"agree": 2, "disagree": 0}, "on_each_pair's_order": {"agree": 0, "disagree": 0, "too_close_to_tell": 1}, "mean_difference": 0.325, "mean_absolute_difference_as_percent_of_the_mean_size": 47.1, "mean_absolute_difference_in_changes_between_members_as_percent_of_their_mean_size": null}}}, {"quantity": "the reaction energy, in eV", "methods_and_checks": ["Plane-wave PAW DFT on slabs in the DFT code, with no zero-point terms. A learned potential proposed the structures, r²SCAN+rVV10 converged them, and any other method is a single point on those. Where 17 saddles from the same search were set against experiments, mostly for small molecules on silicon and metals, r²SCAN+rVV10's energy from the gas was off by 0.38 eV on average (70% of their mean size), and too low in 16. Against seven measured activation energies of eliminations from silanes, halodisilanes and germanes in the gas, r²SCAN+rVV10 with zero-point terms was off by 0.18 eV on average (8%), and missed our mark on the changes between like reactions (0.28 eV off, or about 100% of their mean size). On those molecules ωB97M-V (7%) and CCSD(T) (5%) met our marks. The highest step of one atom's removal didn't predict the measured activation energies of eight whole etches of Si and SiO₂, and missed our mark. Three of those, all by halogens or their atoms, had a stage for which no path to a stable product was found, and the other five were off by 0.8 eV on average (about 80%). RPBE has no dispersion term, so can put a state that dispersion binds, as it does a large adsorbed molecule, far too high. The methods' agreement is therefore also counted without it. A value “on a cluster” is a hybrid's on the slab, corrected to the named method on a cluster that is cut from it, and so isn't independent of that hybrid's."], "members": [{"member": "0, (*O)₂SiF₂, bond to *O (a back bond)", "note": "Its own record lists a doubt. It's to the lowest product found, which is at another bond or site than the path. The path's own is -0.07 eV in r²SCAN+rVV10.", "r²SCAN+rVV10": -0.45, "CCSD(T) on a cluster": -0.3, "HSE06-D3(BJ)": -0.27, "rev-vdW-DF2": -0.29, "RPBE": 0.1, "ωB97M-V": -0.37}, {"member": "1, (*O)SiF₃, bond to *O (a back bond)", "note": "Its own record lists a doubt.", "r²SCAN+rVV10": -0.22, "CCSD(T) on a cluster": -0.23, "HSE06-D3(BJ)": -0.24, "rev-vdW-DF2": -0.38, "RPBE": -1.08, "ωB97M-V": -0.17}], "agreement": {"margin": 0.03, "all methods but CCSD(T) on a cluster and RPBE": {"on_each_member's_sign": {"agree": 2, "disagree": 0}, "on_each_pair's_order": {"agree": 0, "disagree": 1}}, "all methods": {"on_each_member's_sign": {"agree": 1, "disagree": 1}, "on_each_pair's_order": {"agree": 0, "disagree": 1}}, "HSE06-D3(BJ) against r²SCAN+rVV10": {"on_each_member's_sign": {"agree": 2, "disagree": 0}, "on_each_pair's_order": {"agree": 0, "disagree": 0, "too_close_to_tell": 1}, "mean_difference": 0.08, "mean_absolute_difference_as_percent_of_the_mean_size": 29.9, "mean_absolute_difference_in_changes_between_members_as_percent_of_their_mean_size": 87.0}, "rev-vdW-DF2 against r²SCAN+rVV10": {"on_each_member's_sign": {"agree": 2, "disagree": 0}, "on_each_pair's_order": {"agree": 0, "disagree": 1}, "mean_difference": 0.0, "mean_absolute_difference_as_percent_of_the_mean_size": 47.8, "mean_absolute_difference_in_changes_between_members_as_percent_of_their_mean_size": 139.1}, "ωB97M-V against r²SCAN+rVV10": {"on_each_member's_sign": {"agree": 2, "disagree": 0}, "on_each_pair's_order": {"agree": 1, "disagree": 0}, "mean_difference": 0.065, "mean_absolute_difference_as_percent_of_the_mean_size": 19.4, "mean_absolute_difference_in_changes_between_members_as_percent_of_their_mean_size": 13.0}, "CCSD(T) on a cluster against r²SCAN+rVV10": {"on_each_member's_sign": {"agree": 2, "disagree": 0}, "on_each_pair's_order": {"agree": 1, "disagree": 0}, "mean_difference": 0.07, "mean_absolute_difference_as_percent_of_the_mean_size": 23.9, "mean_absolute_difference_in_changes_between_members_as_percent_of_their_mean_size": 69.6}, "RPBE against r²SCAN+rVV10": {"on_each_member's_sign": {"agree": 1, "disagree": 1}, "on_each_pair's_order": {"agree": 0, "disagree": 1}, "mean_difference": -0.155, "mean_absolute_difference_as_percent_of_the_mean_size": 210.4, "mean_absolute_difference_in_changes_between_members_as_percent_of_their_mean_size": 613.0}}}]}